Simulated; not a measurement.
{"fragment": "HMe-amd", "formula": "C4H10N2", "abbreviations": {"HMe-amd": "N,N'-dimethylacetamidine, C4H10N2"}, "face": "Al₃Sc(111)", "about": "Part of a network of reactions for the thermal atomic layer deposition of Al3Sc on itself. The slab was cut from the crystal at rev-vdW-DF2's lattice (a = 4.094 Å), and is 7.3 Å thick, with its lowest 50% of atoms held and Al and Sc outermost. In rev-vdW-DF2 it had the lowest surface energy of 9 endings of 5 low-index faces that aren't polar, each in its smallest cell, at chemical potentials midway between those of the film's equilibria with its two neighbouring solids. In rev-vdW-DF2's tests of this slab with Cl, CO and an adatom, a finer k-mesh than the energies' moved an energy of adsorption by up to 0.03 eV (2.3%), a wider cell (where the site was the same) by 0.04 eV (2.8%), and more held layers by 0.11 eV (7.6%), where the percentages are of those energies' mean size.", "method": "Plane-wave PAW DFT. rev-vdW-DF2 made the structures and vibrations, from starts that learned potentials proposed, and r²SCAN+rVV10, optB88-vdW and RPBE are single points on those structures. optB88-vdW is close kin to rev-vdW-DF2, so their agreement shows little, and RPBE has no dispersion, so it binds large fragments too weakly. A star marks what is adsorbed. Each fragment is alone in its cell on a clean face, where a film that grows is crowded and rough. Energies are electronic, with no zero-point energy unless they say so. The slab is Al48Sc16, with its lowest 32 atoms held, in a cell of 1.16 nm² by 25 Å, with a dipole correction. Its k-mesh is 2×2 shifted for structures and 3×3 shifted for energies, which are extrapolated from a Gaussian smearing of 0.2 eV. Each energy had a search for lower electronic states. rev-vdW-DF2's also tested for a magnet, and the other methods have spin only where it found one. Free molecules and solids were relaxed in rev-vdW-DF2 too, in cells and meshes of their own, and each method has one cutoff for them and the slab. Atoms count as bonded within 1.22 times the sum of their covalent radii plus 0.1 Å, and hollows of different stacking aren't told apart. Wavenumbers are with the slab held still, so by the reduced mass the stretch of a bond to one of its atoms is too low, by up to about half where that atom is much the lighter.", "search": "The learned potential PET-MAD relaxed 112 starts, which were made by docking it at random sites. It then tried 96 changes to the lowest. Another learned potential relaxed 144 more starts. DFT relaxed 5 of the proposed structures.", "known_errors": ["Against 9 binding energies of H, O and small molecules on Ru, Rh and Ir, derived from measurements, the mean absolute error was 0.33 eV (29% of the mean size) in rev-vdW-DF2, 0.49 (43%) in r²SCAN+rVV10, 0.33 (29%) in optB88-vdW and 0.29 (25%) in RPBE. In rev-vdW-DF2, all of them were too strong. RPBE's error is mostly that of NH₃ and two alkanes, which it binds too weakly or not at all. In rev-vdW-DF2, 7 differences between them of over 0.2 eV (0.61 on average) were 25% off, and 100% had the right sign. So rev-vdW-DF2 missed our pass mark (0.2 eV and 25%, with differences under 50% off and 85% right in sign). Trends between faces are barely tested. No measured case had a halogen, a precursor or a large ligand, or was on Mo or a compound.", "A random 75 early fragments were searched again, about three times as hard and from another seed. In rev-vdW-DF2 that found a state over 0.1 eV lower (3% of a mean formation energy) in 6 of them, by at most 0.8 eV. The larger ones among them had had about 50 to 65 starts on PET-MAD, where later ones have 112."], "adsorption_energy_eV": {"reaction": "HMe-amd(g) → HMe-amd*", "rev-vdW-DF2": -1.73, "r²SCAN+rVV10": -1.84, "optB88-vdW": -1.8, "RPBE": -0.23, "range": "1.61 eV, 115% of their mean size (0.11 eV without RPBE)", "signs": "agree"}, "formation_energy_eV": {"reaction": "4 CH4(g) + 2 NH3(g) → HMe-amd* + 6 H2(g)", "rev-vdW-DF2": 2.81, "r²SCAN+rVV10": 3.31, "optB88-vdW": 2.69, "RPBE": 5.09, "range": "2.40 eV, 69% of their mean size (0.62 eV without RPBE)", "signs": "agree"}, "desorption": {"about": "Whole, by detailed balance with an ideal gas, assuming that every collision sticks with no barrier, on 15 sites a nm². It may react sooner. The adsorbate's atoms vibrate harmonically on a rigid slab, with imaginary modes and those under 50 cm⁻¹ raised to that, which understates the entropy of what is loosely bound.", "°C": [200, 300, 400], "rev-vdW-DF2_zero_point_change_on_adsorbing_eV": 0.03, "free_energy_of_adsorption_at_10_Pa_eV": {"rev-vdW-DF2": [-0.21, 0.1, 0.41], "r²SCAN+rVV10": [-0.32, 0.0, 0.31], "optB88-vdW": [-0.28, 0.03, 0.34]}, "log10_rate_constant_per_s": {"rev-vdW-DF2": [1.7, 4.8, 6.9], "r²SCAN+rVV10": [0.6, 3.9, 6.2], "optB88-vdW": [0.9, 4.2, 6.4], "range": [1.1, 0.9, 0.7]}, "unbound_at_this_structure_or_too_weakly_bound_for_a_rate_in": ["RPBE"]}, "in_rev-vdW-DF2": {"bonded": "N to 1 Al and 1 Sc; C to 1 Al and 1 Sc; N to 1 Sc", "bonds_to_the_slab_Å": {"N5–Al(s)": [1.92], "N5–Sc(s)": [2.29], "C6–Al(s)": [2.25], "C6–Sc(s)": [2.41], "N11–Sc(s)": [2.31]}, "own_bonds_Å": {"C1–N5": 1.47, "N5–C6": 1.47, "C6–C7": 1.53, "C6–N11": 1.5, "N11–C13": 1.47}, "bader_charge_e": -1.46, "bader_charges_e": {"C1": 0.3, "N5": -1.4, "C6": 0.02, "C7": 0.01, "N11": -1.03, "C13": 0.31}, "work_function_eV": {"clean": 4.43, "with_it": 3.55}, "d_band_centre_of_the_bonded_atoms_when_clean_eV": 1.95, "largest_move_of_a_slab_atom_Å": 0.29, "wavenumbers_cm-1": "82 99 122 155 188 219 238 239 262 272 293 310 384 459 510 624 735 840 862 984 1020 1047 1062 1088 1100 1123 1151 1156 1340 1381 1394 1400 1418 1424 1432 1433 1442 1458 2876 2894 2908 2933 2958 2965 2979 3007 3011 3308", "poses_and_their_eV_above_it_on_the_structures_mesh": [["N to 1 Al and 1 Sc; C to 1 Al and 1 Sc; N to 1 Sc", 0.0], ["N to 1 Al and 1 Sc; C to 1 Al and 1 Sc; N to 1 Sc", 0.05], ["N to 1 Al and 1 Sc; C to 1 Al; N to 1 Al", 0.18], ["N to 1 Al and 1 Sc; C to 1 Sc; N to 1 Al", 0.28]], "structure_Å": "C1 0.00 0.00 2.63; H2 0.65 0.64 3.26; H3 0.64 -0.80 2.24; H4 -0.76 -0.46 3.28; N5 -0.61 0.72 1.50; C6 -1.39 1.91 1.84; C7 -2.46 1.69 2.92; H8 -3.12 0.86 2.64; H9 -3.09 2.58 3.06; H10 -1.99 1.45 3.89; N11 -0.35 2.90 2.25; H12 0.32 2.44 2.87; C13 -0.80 4.13 2.92; H14 -1.62 4.60 2.33; H15 -1.18 3.94 3.93; H16 0.03 4.85 2.96; Sc(s) 0.21 2.33 0.09; Al(s) -1.24 -0.31 0.01; Al(s) -2.67 2.38 0.05"}, "run_times": ["a search for a fragment's poses with the learned potential PET-MAD (80 atoms): 712 s on 16 vCPUs (AMD EPYC).", "relaxations with a learned potential, and not DFT (80 atoms): 35 s on one shared H100.", "rev-vdW-DF2 relaxation of a slab, 6 runs (64 to 80 atoms): 17 to 151 s each on 16 vCPUs (AMD EPYC).", "rev-vdW-DF2 single point on a slab, with a search for lower electronic states, 3 runs (64 to 80 atoms): 14 to 215 s each on 16 vCPUs (AMD EPYC).", "r²SCAN+rVV10 single point on a slab, with a search for lower electronic states, 2 runs (64 to 80 atoms): 59 to 111 s each on 16 vCPUs (AMD EPYC).", "optB88-vdW single point on a slab, with a search for lower electronic states, 2 runs (64 to 80 atoms): 23 to 36 s each on 16 vCPUs (AMD EPYC).", "RPBE single point on a slab, with a search for lower electronic states, 2 runs (64 to 80 atoms): 12 to 29 s each on 16 vCPUs (AMD EPYC).", "rev-vdW-DF2 force constants of an adsorbate by finite differences in the DFT code, 3 runs (80 atoms): 387 to 494 s each on 16 vCPUs (AMD EPYC)."]}